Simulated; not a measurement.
{"series": "Ions by the loss of I from MI2, in the gas", "what_changes": "the central atom, M", "about": "These values are gathered from the members' own records, and the series may have further members that aren't given here. A pair of members is compared in the methods that have both. The methods disagree on it if two put it in opposite orders, each by more than any stated margin, and it's otherwise too close to tell if one is within that margin. Signs are counted likewise. A percentage is null where the mean size is within the margin. Agreement between methods doesn't show that they're right.", "quantities": [{"quantity": "the threshold at 0 K of dissociative attachment, with the electron on what is lost, in eV", "methods_and_checks": ["A threshold is the least energy that an electron has to bring for the parts at rest, with no barrier or resonance calculated, and a negative one means that the step gives out energy. Single points in PySCF, in a triple-zeta basis with diffuse functions (quadruple zeta for CCSD(T)), on ωB97X-D3(BJ) structures, with a shared spin–orbit shift and, unless the value is vertical, zero-point energy. A member may never have been made. Each ion has the lowest form that any start reached. Other isomers weren't searched for, and may lie lower. Thresholds of attachment aren't checked against measurements."], "members": [{"member": "e⁻ + BeI2 → BeI + I⁻", "ωB97M-V": 1.1, "PBE0-D3(BJ)": 0.97, "r²SCAN-D4": 0.89, "B2GP-PLYP-D3(BJ)": 1.0, "CCSD(T)": 1.03}, {"member": "e⁻ + MgI2 → MgI + I⁻", "ωB97M-V": 0.44, "PBE0-D3(BJ)": 0.34, "r²SCAN-D4": 0.34, "B2GP-PLYP-D3(BJ)": 0.41, "CCSD(T)": 0.42}, {"member": "e⁻ + CaI2 → CaI + I⁻", "ωB97M-V": 0.76, "PBE0-D3(BJ)": 0.67, "r²SCAN-D4": 0.72, "B2GP-PLYP-D3(BJ)": 0.64, "CCSD(T)": 0.71}, {"member": "e⁻ + SrI2 → SrI + I⁻", "ωB97M-V": 0.76, "PBE0-D3(BJ)": 0.65, "r²SCAN-D4": 0.69, "B2GP-PLYP-D3(BJ)": 0.65, "CCSD(T)": 0.67}, {"member": "e⁻ + BaI2 → BaI + I⁻", "PBE0-D3(BJ)": 0.79, "r²SCAN-D4": 0.83, "B2GP-PLYP-D3(BJ)": 0.73, "CCSD(T)": 0.78}, {"member": "e⁻ + ScI2 → ScI + I⁻", "note": "The methods disagree on the spin of ScI: the singlet is lower in ωB97M-V, by up to 0.03 eV. The relaxed ScI is taken as the triplet in every method.", "ωB97M-V": 0.73, "PBE0-D3(BJ)": 0.65, "r²SCAN-D4": 0.52, "B2GP-PLYP-D3(BJ)": 0.81, "CCSD(T)": 0.7}, {"member": "e⁻ + YI2 → YI + I⁻", "ωB97M-V": 0.51, "PBE0-D3(BJ)": 0.82, "r²SCAN-D4": 1.0, "B2GP-PLYP-D3(BJ)": 0.8, "CCSD(T)": 0.49}, {"member": "e⁻ + LaI2 → LaI + I⁻", "note": "The methods disagree on the spin of LaI: the triplet is lower in PBE0-D3(BJ) and r²SCAN-D4, by up to 0.05 eV. The relaxed LaI is taken as the singlet in every method. In ωB97M-V, LaI is a mixture of spins (⟨S²⟩ is 0.37, against 0.00 for a pure singlet), and no energy is corrected for that.", "ωB97M-V": 0.75, "PBE0-D3(BJ)": 0.85, "r²SCAN-D4": 0.78, "B2GP-PLYP-D3(BJ)": 1.06, "CCSD(T)": 0.74}, {"member": "e⁻ + LuI2 → LuI + I⁻", "ωB97M-V": -0.02, "PBE0-D3(BJ)": 0.25, "r²SCAN-D4": 0.47, "B2GP-PLYP-D3(BJ)": 0.09, "CCSD(T)": 0.03}, {"member": "e⁻ + TiI2 → TiI + I⁻", "ωB97M-V": 0.59, "PBE0-D3(BJ)": 0.61, "r²SCAN-D4": 0.56, "B2GP-PLYP-D3(BJ)": 0.8, "CCSD(T)": 0.77}, {"member": "e⁻ + ZrI2 → ZrI + I⁻", "note": "The doublet of ZrI lies too close to its quartet to be sure of its spin.", "ωB97M-V": 0.87, "PBE0-D3(BJ)": 0.87, "r²SCAN-D4": 0.8, "B2GP-PLYP-D3(BJ)": 1.13, "CCSD(T)": 1.02}, {"member": "e⁻ + HfI2 → HfI + I⁻", "note": "In ωB97M-V, HfI2 is a mixture of spins (⟨S²⟩ is 0.25, against 0.00 for a pure singlet), and no energy is corrected for that. In the reference determinant of B2GP-PLYP-D3(BJ), HfI is a mixture of spins (⟨S²⟩ is 1.01, against 0.75 for a pure doublet), which makes B2GP-PLYP-D3(BJ) less sure.", "ωB97M-V": 0.8, "PBE0-D3(BJ)": 0.9, "r²SCAN-D4": 0.96, "B2GP-PLYP-D3(BJ)": 1.02, "CCSD(T)": 0.75}, {"member": "e⁻ + VI2 → VI + I⁻", "ωB97M-V": 0.24, "PBE0-D3(BJ)": 0.31, "r²SCAN-D4": 0.32, "B2GP-PLYP-D3(BJ)": 0.48, "CCSD(T)": 0.48}, {"member": "e⁻ + NbI2 → NbI + I⁻", "ωB97M-V": 0.45, "PBE0-D3(BJ)": 0.51, "r²SCAN-D4": 0.47, "B2GP-PLYP-D3(BJ)": 0.74, "CCSD(T)": 0.66}, {"member": "e⁻ + TaI2 → TaI + I⁻", "note": "The methods disagree on the spin of TaI: the triplet is lower in ωB97M-V, by up to 0.12 eV. The relaxed TaI is taken as the quintet in every method. The doublet of TaI2 lies too close to its quartet to be sure of its spin.", "PBE0-D3(BJ)": 0.97, "r²SCAN-D4": 0.95, "B2GP-PLYP-D3(BJ)": 1.24, "CCSD(T)": 1.06}, {"member": "e⁻ + CrI2 → CrI + I⁻", "ωB97M-V": -0.6, "PBE0-D3(BJ)": -0.53, "r²SCAN-D4": -0.46, "B2GP-PLYP-D3(BJ)": -0.54, "CCSD(T)": -0.44}, {"member": "e⁻ + MoI2 → MoI + I⁻", "ωB97M-V": -0.47, "PBE0-D3(BJ)": -0.39, "r²SCAN-D4": -0.38, "B2GP-PLYP-D3(BJ)": -0.25, "CCSD(T)": -0.4}, {"member": "e⁻ + WI2 → WI + I⁻", "ωB97M-V": 0.19, "PBE0-D3(BJ)": 0.22, "r²SCAN-D4": 0.21, "B2GP-PLYP-D3(BJ)": 0.43, "CCSD(T)": 0.2}, {"member": "e⁻ + MnI2 → MnI + I⁻", "ωB97M-V": 0.34, "PBE0-D3(BJ)": 0.28, "r²SCAN-D4": 0.24, "B2GP-PLYP-D3(BJ)": 0.34, "CCSD(T)": 0.26}, {"member": "e⁻ + ReI2 → ReI + I⁻", "note": "The quintet of ReI lies too close to its septet to be sure of its spin.", "ωB97M-V": 0.43, "PBE0-D3(BJ)": 0.51, "r²SCAN-D4": 0.46, "B2GP-PLYP-D3(BJ)": 0.64, "CCSD(T)": 0.34}, {"member": "e⁻ + FeI2 → FeI + I⁻", "note": "The methods disagree on the spin of FeI: the quartet is lower in ωB97M-V, by up to 0.26 eV. The relaxed FeI is taken as the sextet in every method.", "ωB97M-V": 0.5, "PBE0-D3(BJ)": 0.42, "r²SCAN-D4": 0.44, "B2GP-PLYP-D3(BJ)": 0.44, "CCSD(T)": 0.41}, {"member": "e⁻ + RuI2 → RuI + I⁻", "ωB97M-V": -0.46, "PBE0-D3(BJ)": -0.13, "r²SCAN-D4": -0.02, "B2GP-PLYP-D3(BJ)": -0.19, "CCSD(T)": -0.2}, {"member": "e⁻ + OsI2 → OsI + I⁻", "note": "The spin–orbit shift, which is only rough for a transition metal's ions, is 0.40 eV for this value. In r²SCAN-D4, OsI slid away from the electronic state that it started in.", "ωB97M-V": -0.02, "PBE0-D3(BJ)": 0.1, "r²SCAN-D4": -0.01, "B2GP-PLYP-D3(BJ)": 0.16, "CCSD(T)": 0.06}, {"member": "e⁻ + CoI2 → CoI + I⁻", "ωB97M-V": -0.18, "PBE0-D3(BJ)": 0.03, "r²SCAN-D4": 0.1, "B2GP-PLYP-D3(BJ)": -0.31, "CCSD(T)": 0.05}, {"member": "e⁻ + RhI2 → RhI + I⁻", "note": "The methods disagree on the spin of RhI2: the doublet is lower in B2GP-PLYP-D3(BJ), by up to 0.07 eV. The relaxed RhI2 is taken as the quartet in every method.", "ωB97M-V": -1.18, "PBE0-D3(BJ)": -0.86, "r²SCAN-D4": -0.62, "B2GP-PLYP-D3(BJ)": -1.07, "CCSD(T)": -0.95}, {"member": "e⁻ + IrI2 → IrI + I⁻", "ωB97M-V": -0.33, "PBE0-D3(BJ)": -0.08, "r²SCAN-D4": 0.03, "B2GP-PLYP-D3(BJ)": -0.11, "CCSD(T)": -0.17}, {"member": "e⁻ + NiI2 → NiI + I⁻", "ωB97M-V": -0.7, "PBE0-D3(BJ)": -0.42, "r²SCAN-D4": 0.01, "B2GP-PLYP-D3(BJ)": -1.05, "CCSD(T)": -0.56}, {"member": "e⁻ + PdI2 → PdI + I⁻", "note": "ωB97M-V is 0.38 eV from CCSD(T) for this value, so the main value is unsure.", "ωB97M-V": -1.6, "PBE0-D3(BJ)": -1.35, "r²SCAN-D4": -1.15, "B2GP-PLYP-D3(BJ)": -1.02, "CCSD(T)": -1.22}, {"member": "e⁻ + PtI2 → PtI + I⁻", "note": "ωB97M-V is 0.40 eV from CCSD(T) for this value, so the main value is unsure.", "ωB97M-V": -0.77, "PBE0-D3(BJ)": -0.28, "r²SCAN-D4": 0.13, "B2GP-PLYP-D3(BJ)": -0.31, "CCSD(T)": -0.37}, {"member": "e⁻ + CuI2 → CuI + I⁻", "note": "The double hybrid lies 0.77 eV outside the other functionals' range for this value. Either side may be wrong, as where one determinant describes a species badly.", "ωB97M-V": -1.44, "PBE0-D3(BJ)": -1.06, "r²SCAN-D4": -0.65, "B2GP-PLYP-D3(BJ)": -2.21, "CCSD(T)": -1.44}, {"member": "e⁻ + AuI2 → AuI + I⁻", "note": "The spin–orbit shift, which is only rough for a transition metal's ions, is 0.41 eV for this value.", "ωB97M-V": -1.31, "r²SCAN-D4": -0.68, "B2GP-PLYP-D3(BJ)": -0.95, "CCSD(T)": -1.17}, {"member": "e⁻ + ZnI2 → ZnI + I⁻", "ωB97M-V": 0.2, "PBE0-D3(BJ)": 0.2, "r²SCAN-D4": 0.17, "B2GP-PLYP-D3(BJ)": 0.24, "CCSD(T)": 0.28}, {"member": "e⁻ + CdI2 → CdI + I⁻", "ωB97M-V": -0.05, "PBE0-D3(BJ)": -0.1, "r²SCAN-D4": -0.17, "B2GP-PLYP-D3(BJ)": -0.06, "CCSD(T)": -0.11}, {"member": "e⁻ + BI2 → BI + I⁻", "ωB97M-V": -0.94, "PBE0-D3(BJ)": -0.5, "r²SCAN-D4": -0.46, "B2GP-PLYP-D3(BJ)": -0.66, "CCSD(T)": -0.96}, {"member": "e⁻ + AlI2 → AlI + I⁻", "ωB97M-V": -1.48, "PBE0-D3(BJ)": -1.12, "r²SCAN-D4": -1.01, "B2GP-PLYP-D3(BJ)": -1.21, "CCSD(T)": -1.36}, {"member": "e⁻ + GaI2 → GaI + I⁻", "ωB97M-V": -2.0, "PBE0-D3(BJ)": -1.77, "r²SCAN-D4": -1.72, "B2GP-PLYP-D3(BJ)": -1.81, "CCSD(T)": -1.97}, {"member": "e⁻ + InI2 → InI + I⁻", "ωB97M-V": -1.99, "PBE0-D3(BJ)": -1.85, "r²SCAN-D4": -1.82, "B2GP-PLYP-D3(BJ)": -1.92, "CCSD(T)": -2.04}, {"member": "e⁻ + CI2 → CI + I⁻", "PBE0-D3(BJ)": -0.81, "r²SCAN-D4": -0.86, "B2GP-PLYP-D3(BJ)": -0.83, "CCSD(T)": -0.9}, {"member": "e⁻ + SiI2 → SiI + I⁻", "ωB97M-V": -0.11, "PBE0-D3(BJ)": -0.09, "r²SCAN-D4": -0.16, "B2GP-PLYP-D3(BJ)": -0.08, "CCSD(T)": -0.19}, {"member": "e⁻ + GeI2 → GeI + I⁻", "ωB97M-V": -0.37, "PBE0-D3(BJ)": -0.23, "r²SCAN-D4": -0.27, "B2GP-PLYP-D3(BJ)": -0.2, "CCSD(T)": -0.35}, {"member": "e⁻ + SnI2 → SnI + I⁻", "ωB97M-V": -0.41, "PBE0-D3(BJ)": -0.28, "r²SCAN-D4": -0.34, "B2GP-PLYP-D3(BJ)": -0.21, "CCSD(T)": -0.38}, {"member": "e⁻ + PbI2 → PbI + I⁻", "ωB97M-V": -0.75, "PBE0-D3(BJ)": -0.61, "r²SCAN-D4": -0.66, "B2GP-PLYP-D3(BJ)": -0.53, "CCSD(T)": -0.7}, {"member": "e⁻ + NI2 → NI + I⁻", "ωB97M-V": -1.75, "PBE0-D3(BJ)": -1.66, "r²SCAN-D4": -1.72, "B2GP-PLYP-D3(BJ)": -1.64, "CCSD(T)": -1.69}, {"member": "e⁻ + PI2 → PI + I⁻", "ωB97M-V": -0.95, "PBE0-D3(BJ)": -0.85, "CCSD(T)": -1.03}, {"member": "e⁻ + AsI2 → AsI + I⁻", "ωB97M-V": -1.05, "PBE0-D3(BJ)": -0.9, "r²SCAN-D4": -0.95, "CCSD(T)": -1.08}, {"member": "e⁻ + SbI2 → SbI + I⁻", "ωB97M-V": -0.99, "PBE0-D3(BJ)": -0.85, "B2GP-PLYP-D3(BJ)": -0.85, "CCSD(T)": -1.02}, {"member": "e⁻ + BiI2 → BiI + I⁻", "ωB97M-V": -1.31, "PBE0-D3(BJ)": -1.17, "r²SCAN-D4": -1.25, "B2GP-PLYP-D3(BJ)": -1.15, "CCSD(T)": -1.37}, {"member": "e⁻ + SI2 → SI + I⁻", "ωB97M-V": -1.4, "PBE0-D3(BJ)": -1.36, "r²SCAN-D4": -1.46, "B2GP-PLYP-D3(BJ)": -1.36, "CCSD(T)": -1.41}, {"member": "e⁻ + SeI2 → SeI + I⁻", "ωB97M-V": -1.53, "PBE0-D3(BJ)": -1.4, "r²SCAN-D4": -1.49, "B2GP-PLYP-D3(BJ)": -1.41, "CCSD(T)": -1.48}, {"member": "e⁻ + TeI2 → TeI + I⁻", "ωB97M-V": -1.54, "PBE0-D3(BJ)": -1.39, "r²SCAN-D4": -1.5, "B2GP-PLYP-D3(BJ)": -1.39, "CCSD(T)": -1.49}]}, {"quantity": "the threshold at 0 K of dissociative ionisation, in eV", "methods_and_checks": ["A threshold is the least energy that an electron has to bring for the parts at rest, with no barrier or resonance calculated, and a negative one means that the step gives out energy. Single points in PySCF, in a triple-zeta basis with diffuse functions (quadruple zeta for CCSD(T)), on ωB97X-D3(BJ) structures, with a shared spin–orbit shift and, unless the value is vertical, zero-point energy. A member may never have been made. Each ion has the lowest form that any start reached. Other isomers weren't searched for, and may lie lower. The check that follows covers only the members that are marked as within it. On 16 measured thresholds of dissociative ionisation (of halomethanes, three hydrides and three carbonyls), ωB97M-V is off by a mean of 0.25 eV (2.1%), which passes the limit of 3% that was set beforehand, as do its trends."], "members": [{"member": "e⁻ + BeI2 → BeI⁺ + I + 2 e⁻", "ωB97M-V": 12.13, "PBE0-D3(BJ)": 12.29, "r²SCAN-D4": 12.25, "B2GP-PLYP-D3(BJ)": 12.17, "CCSD(T)": 12.22}, {"member": "e⁻ + MgI2 → MgI⁺ + I + 2 e⁻", "ωB97M-V": 10.72, "PBE0-D3(BJ)": 10.83, "r²SCAN-D4": 10.86, "B2GP-PLYP-D3(BJ)": 10.77, "CCSD(T)": 10.77}, {"member": "e⁻ + CaI2 → CaI⁺ + I + 2 e⁻", "ωB97M-V": 9.58, "PBE0-D3(BJ)": 9.61, "r²SCAN-D4": 9.6, "B2GP-PLYP-D3(BJ)": 9.58, "CCSD(T)": 9.66}, {"member": "e⁻ + SrI2 → SrI⁺ + I + 2 e⁻", "ωB97M-V": 9.22, "PBE0-D3(BJ)": 9.22, "r²SCAN-D4": 9.22, "B2GP-PLYP-D3(BJ)": 9.18, "CCSD(T)": 9.24}, {"member": "e⁻ + BaI2 → BaI⁺ + I + 2 e⁻", "ωB97M-V": 8.77, "PBE0-D3(BJ)": 8.79, "r²SCAN-D4": 8.8, "B2GP-PLYP-D3(BJ)": 8.68, "CCSD(T)": 8.78}, {"member": "e⁻ + ScI2 → ScI⁺ + I + 2 e⁻", "note": "In r²SCAN-D4, ScI⁺ slid away from the electronic state that it started in.", "ωB97M-V": 10.0, "PBE0-D3(BJ)": 10.06, "r²SCAN-D4": 9.98, "B2GP-PLYP-D3(BJ)": 10.13, "CCSD(T)": 10.09}, {"member": "e⁻ + YI2 → YI⁺ + I + 2 e⁻", "ωB97M-V": 9.91, "PBE0-D3(BJ)": 10.0, "r²SCAN-D4": 9.99, "B2GP-PLYP-D3(BJ)": 10.07, "CCSD(T)": 9.95}, {"member": "e⁻ + LuI2 → LuI⁺ + I + 2 e⁻", "ωB97M-V": 10.03, "PBE0-D3(BJ)": 10.04, "r²SCAN-D4": 10.15, "B2GP-PLYP-D3(BJ)": 9.89, "CCSD(T)": 9.98}, {"member": "e⁻ + TiI2 → TiI⁺ + I + 2 e⁻", "note": "The spin–orbit shift, which is only rough for a transition metal's ions, is 0.31 eV for this value.", "ωB97M-V": 10.34, "PBE0-D3(BJ)": 10.44, "r²SCAN-D4": 10.46, "B2GP-PLYP-D3(BJ)": 10.46, "CCSD(T)": 10.46}, {"member": "e⁻ + ZrI2 → ZrI⁺ + I + 2 e⁻", "ωB97M-V": 10.25, "PBE0-D3(BJ)": 10.34, "r²SCAN-D4": 10.36, "B2GP-PLYP-D3(BJ)": 10.39, "CCSD(T)": 10.33}, {"member": "e⁻ + HfI2 → HfI⁺ + I + 2 e⁻", "note": "The spin–orbit shift, which is only rough for a transition metal's ions, is 0.33 eV for this value. In ωB97M-V, HfI2 is a mixture of spins (⟨S²⟩ is 0.25, against 0.00 for a pure singlet), and no energy is corrected for that. Its own record has more doubts.", "ωB97M-V": 10.57, "PBE0-D3(BJ)": 10.6, "r²SCAN-D4": 10.6, "B2GP-PLYP-D3(BJ)": 10.68, "CCSD(T)": 10.57}, {"member": "e⁻ + VI2 → VI⁺ + I + 2 e⁻", "note": "The spin–orbit shift, which is only rough for a transition metal's ions, is 0.32 eV for this value.", "ωB97M-V": 10.47, "PBE0-D3(BJ)": 10.55, "r²SCAN-D4": 10.57, "B2GP-PLYP-D3(BJ)": 10.54, "CCSD(T)": 10.57}, {"member": "e⁻ + NbI2 → NbI⁺ + I + 2 e⁻", "note": "The spin–orbit shift, which is only rough for a transition metal's ions, is 0.31 eV for this value.", "ωB97M-V": 10.44, "PBE0-D3(BJ)": 10.56, "r²SCAN-D4": 10.57, "B2GP-PLYP-D3(BJ)": 10.59, "CCSD(T)": 10.56}, {"member": "e⁻ + TaI2 → TaI⁺ + I + 2 e⁻", "note": "The spin–orbit shift, which is only rough for a transition metal's ions, is 0.34 eV for this value. The doublet of TaI2 lies too close to its quartet to be sure of its spin.", "ωB97M-V": 10.8, "PBE0-D3(BJ)": 10.9, "r²SCAN-D4": 10.9, "B2GP-PLYP-D3(BJ)": 10.96, "CCSD(T)": 10.86}, {"member": "e⁻ + CrI2 → CrI⁺ + I + 2 e⁻", "note": "The spin–orbit shift, which is only rough for a transition metal's ions, is 0.43 eV for this value.", "ωB97M-V": 10.29, "PBE0-D3(BJ)": 10.37, "r²SCAN-D4": 10.43, "B2GP-PLYP-D3(BJ)": 10.41, "CCSD(T)": 10.41}, {"member": "e⁻ + MoI2 → MoI⁺ + I + 2 e⁻", "note": "The spin–orbit shift, which is only rough for a transition metal's ions, is 0.47 eV for this value.", "ωB97M-V": 10.31, "PBE0-D3(BJ)": 10.41, "r²SCAN-D4": 10.45, "B2GP-PLYP-D3(BJ)": 10.42, "CCSD(T)": 10.32}, {"member": "e⁻ + WI2 → WI⁺ + I + 2 e⁻", "note": "The spin–orbit shift, which is only rough for a transition metal's ions, is 0.42 eV for this value.", "ωB97M-V": 10.75, "PBE0-D3(BJ)": 10.82, "r²SCAN-D4": 10.84, "B2GP-PLYP-D3(BJ)": 10.84, "CCSD(T)": 10.69}, {"member": "e⁻ + MnI2 → MnI⁺ + I + 2 e⁻", "note": "The spin–orbit shift, which is only rough for a transition metal's ions, is 0.32 eV for this value.", "ωB97M-V": 10.77, "PBE0-D3(BJ)": 10.81, "r²SCAN-D4": 10.85, "B2GP-PLYP-D3(BJ)": 10.81, "CCSD(T)": 10.81}, {"member": "e⁻ + ReI2 → ReI⁺ + I + 2 e⁻", "ωB97M-V": 10.85, "PBE0-D3(BJ)": 10.91, "r²SCAN-D4": 10.92, "B2GP-PLYP-D3(BJ)": 10.92, "CCSD(T)": 10.8}, {"member": "e⁻ + FeI2 → FeI⁺ + I + 2 e⁻", "note": "The spin–orbit shift, which is only rough for a transition metal's ions, is 0.32 eV for this value.", "ωB97M-V": 10.94, "PBE0-D3(BJ)": 10.99, "r²SCAN-D4": 11.02, "B2GP-PLYP-D3(BJ)": 11.01, "CCSD(T)": 11.03}, {"member": "e⁻ + RuI2 → RuI⁺ + I + 2 e⁻", "note": "The spin–orbit shift, which is only rough for a transition metal's ions, is 0.30 eV for this value.", "ωB97M-V": 10.45, "PBE0-D3(BJ)": 10.58, "r²SCAN-D4": 10.65, "B2GP-PLYP-D3(BJ)": 10.51, "CCSD(T)": 10.51}, {"member": "e⁻ + OsI2 → OsI⁺ + I + 2 e⁻", "note": "The spin–orbit shift, which is only rough for a transition metal's ions, is 0.37 eV for this value.", "ωB97M-V": 11.15, "PBE0-D3(BJ)": 11.21, "r²SCAN-D4": 11.18, "B2GP-PLYP-D3(BJ)": 11.2, "CCSD(T)": 11.11}, {"member": "e⁻ + CoI2 → CoI⁺ + I + 2 e⁻", "note": "The spin–orbit shift, which is only rough for a transition metal's ions, is 0.33 eV for this value. In PBE0-D3(BJ) and r²SCAN-D4, CoI⁺ slid away from the electronic state that it started in.", "ωB97M-V": 11.13, "PBE0-D3(BJ)": 11.12, "r²SCAN-D4": 11.2, "B2GP-PLYP-D3(BJ)": 11.22, "CCSD(T)": 11.25}, {"member": "e⁻ + RhI2 → RhI⁺ + I + 2 e⁻", "note": "The methods disagree on the spin of RhI2: the doublet is lower in B2GP-PLYP-D3(BJ), by up to 0.07 eV. The relaxed RhI2 is taken as the quartet in every method. The spin–orbit shift, which is only rough for a transition metal's ions, is 0.44 eV for this value. Its own record has more doubts.", "ωB97M-V": 10.03, "PBE0-D3(BJ)": 10.33, "r²SCAN-D4": 10.5, "B2GP-PLYP-D3(BJ)": 10.14, "CCSD(T)": 10.24}, {"member": "e⁻ + IrI2 → IrI⁺ + I + 2 e⁻", "note": "The spin–orbit shift, which is only rough for a transition metal's ions, is 0.31 eV for this value.", "ωB97M-V": 11.25, "PBE0-D3(BJ)": 11.4, "r²SCAN-D4": 11.5, "B2GP-PLYP-D3(BJ)": 11.31, "CCSD(T)": 11.25}, {"member": "e⁻ + NiI2 → NiI⁺ + I + 2 e⁻", "note": "The methods disagree on the spin of NiI⁺: the singlet is lower in B2GP-PLYP-D3(BJ), by up to 0.43 eV. The relaxed NiI⁺ is taken as the triplet in every method. The spin–orbit shift, which is only rough for a transition metal's ions, is 0.45 eV for this value. Its own record has more doubts.", "ωB97M-V": 10.82, "PBE0-D3(BJ)": 10.98, "r²SCAN-D4": 11.13, "B2GP-PLYP-D3(BJ)": 11.14, "CCSD(T)": 11.04}, {"member": "e⁻ + PdI2 → PdI⁺ + I + 2 e⁻", "note": "ωB97M-V is 0.42 eV from CCSD(T) for this value, so the main value is unsure. The spin–orbit shift, which is only rough for a transition metal's ions, is 0.57 eV for this value. Its own record has more doubts.", "ωB97M-V": 9.97, "PBE0-D3(BJ)": 10.29, "r²SCAN-D4": 10.47, "B2GP-PLYP-D3(BJ)": 10.57, "CCSD(T)": 10.39}, {"member": "e⁻ + PtI2 → PtI⁺ + I + 2 e⁻", "note": "ωB97M-V is 0.38 eV from CCSD(T) for this value, so the main value is unsure. The spin–orbit shift, which is only rough for a transition metal's ions, is 0.47 eV for this value.", "ωB97M-V": 10.95, "PBE0-D3(BJ)": 11.42, "r²SCAN-D4": 11.72, "B2GP-PLYP-D3(BJ)": 11.41, "CCSD(T)": 11.33}, {"member": "e⁻ + CuI2 → CuI⁺ + I + 2 e⁻", "note": "The double hybrid lies 0.74 eV outside the other functionals' range for this value. Either side may be wrong, as where one determinant describes a species badly. The spin–orbit shift, which is only rough for a transition metal's ions, is 0.35 eV for this value.", "ωB97M-V": 10.23, "PBE0-D3(BJ)": 10.71, "r²SCAN-D4": 11.1, "B2GP-PLYP-D3(BJ)": 9.49, "CCSD(T)": 10.28}, {"member": "e⁻ + AuI2 → AuI⁺ + I + 2 e⁻", "ωB97M-V": 10.54, "PBE0-D3(BJ)": 11.08, "r²SCAN-D4": 11.37, "B2GP-PLYP-D3(BJ)": 10.99, "CCSD(T)": 10.81}, {"member": "e⁻ + ZnI2 → ZnI⁺ + I + 2 e⁻", "ωB97M-V": 11.41, "PBE0-D3(BJ)": 11.52, "r²SCAN-D4": 11.67, "B2GP-PLYP-D3(BJ)": 11.43, "CCSD(T)": 11.47}, {"member": "e⁻ + CdI2 → CdI⁺ + I + 2 e⁻", "ωB97M-V": 10.91, "PBE0-D3(BJ)": 11.0, "r²SCAN-D4": 11.07, "B2GP-PLYP-D3(BJ)": 10.95, "CCSD(T)": 10.93}, {"member": "e⁻ + BI2 → BI⁺ + I + 2 e⁻", "ωB97M-V": 11.26, "PBE0-D3(BJ)": 11.52, "r²SCAN-D4": 11.45, "B2GP-PLYP-D3(BJ)": 11.29, "CCSD(T)": 11.23}, {"member": "e⁻ + AlI2 → AlI⁺ + I + 2 e⁻", "ωB97M-V": 10.21, "PBE0-D3(BJ)": 10.47, "r²SCAN-D4": 10.49, "B2GP-PLYP-D3(BJ)": 10.32, "CCSD(T)": 10.31}, {"member": "e⁻ + GaI2 → GaI⁺ + I + 2 e⁻", "ωB97M-V": 10.01, "PBE0-D3(BJ)": 10.22, "r²SCAN-D4": 10.33, "B2GP-PLYP-D3(BJ)": 10.12, "CCSD(T)": 10.06}, {"member": "e⁻ + InI2 → InI⁺ + I + 2 e⁻", "ωB97M-V": 9.68, "PBE0-D3(BJ)": 9.82, "r²SCAN-D4": 9.9, "B2GP-PLYP-D3(BJ)": 9.74, "CCSD(T)": 9.67}, {"member": "e⁻ + CI2 → CI⁺ + I + 2 e⁻", "note": "It's within the check.", "ωB97M-V": 10.54, "PBE0-D3(BJ)": 10.88, "r²SCAN-D4": 10.86, "B2GP-PLYP-D3(BJ)": 10.55, "CCSD(T)": 10.42}, {"member": "e⁻ + SiI2 → SiI⁺ + I + 2 e⁻", "ωB97M-V": 9.9, "PBE0-D3(BJ)": 10.21, "r²SCAN-D4": 10.2, "B2GP-PLYP-D3(BJ)": 9.99, "CCSD(T)": 9.93}, {"member": "e⁻ + GeI2 → GeI⁺ + I + 2 e⁻", "ωB97M-V": 9.76, "PBE0-D3(BJ)": 9.99, "r²SCAN-D4": 10.03, "B2GP-PLYP-D3(BJ)": 9.86, "CCSD(T)": 9.77}, {"member": "e⁻ + SnI2 → SnI⁺ + I + 2 e⁻", "ωB97M-V": 9.54, "PBE0-D3(BJ)": 9.71, "r²SCAN-D4": 9.73, "B2GP-PLYP-D3(BJ)": 9.64, "CCSD(T)": 9.54}, {"member": "e⁻ + NI2 → NI⁺ + I + 2 e⁻", "note": "In ωB97M-V, NI⁺ is a mixture of spins (⟨S²⟩ is 0.95, against 0.75 for a pure doublet), and no energy is corrected for that.", "ωB97M-V": 11.0, "PBE0-D3(BJ)": 11.21, "r²SCAN-D4": 11.17, "B2GP-PLYP-D3(BJ)": 11.25, "CCSD(T)": 10.87}, {"member": "e⁻ + PI2 → PI⁺ + I + 2 e⁻", "ωB97M-V": 10.54, "PBE0-D3(BJ)": 10.82, "r²SCAN-D4": 10.8, "B2GP-PLYP-D3(BJ)": 10.58, "CCSD(T)": 10.49}, {"member": "e⁻ + AsI2 → AsI⁺ + I + 2 e⁻", "ωB97M-V": 10.3, "PBE0-D3(BJ)": 10.53, "r²SCAN-D4": 10.54, "B2GP-PLYP-D3(BJ)": 10.34, "CCSD(T)": 10.24}, {"member": "e⁻ + SbI2 → SbI⁺ + I + 2 e⁻", "ωB97M-V": 9.96, "PBE0-D3(BJ)": 10.14, "r²SCAN-D4": 10.13, "B2GP-PLYP-D3(BJ)": 9.99, "CCSD(T)": 9.89}, {"member": "e⁻ + BiI2 → BiI⁺ + I + 2 e⁻", "ωB97M-V": 9.46, "PBE0-D3(BJ)": 9.61, "r²SCAN-D4": 9.61, "B2GP-PLYP-D3(BJ)": 9.5, "CCSD(T)": 9.34}, {"member": "e⁻ + SI2 → SI⁺ + I + 2 e⁻", "ωB97M-V": 10.58, "PBE0-D3(BJ)": 10.58, "r²SCAN-D4": 10.43, "B2GP-PLYP-D3(BJ)": 10.48, "CCSD(T)": 10.52}, {"member": "e⁻ + SeI2 → SeI⁺ + I + 2 e⁻", "ωB97M-V": 10.24, "PBE0-D3(BJ)": 10.3, "r²SCAN-D4": 10.19, "B2GP-PLYP-D3(BJ)": 10.21, "CCSD(T)": 10.23}, {"member": "e⁻ + TeI2 → TeI⁺ + I + 2 e⁻", "ωB97M-V": 9.87, "PBE0-D3(BJ)": 9.95, "r²SCAN-D4": 9.82, "B2GP-PLYP-D3(BJ)": 9.87, "CCSD(T)": 9.84}], "agreement": {"margin": 0.05, "all methods": {"on_each_member's_sign": {"agree": 48, "disagree": 0}, "on_each_pair's_order": {"agree": 919, "disagree": 110, "too_close_to_tell": 99}}, "PBE0-D3(BJ) against ωB97M-V": {"on_each_member's_sign": {"agree": 48, "disagree": 0}, "on_each_pair's_order": {"agree": 1005, "disagree": 29, "too_close_to_tell": 94}, "mean_difference": 0.152, "mean_absolute_difference_as_percent_of_the_mean_size": 1.5, "mean_absolute_difference_in_changes_between_members_as_percent_of_their_mean_size": 19.8}, "r²SCAN-D4 against ωB97M-V": {"on_each_member's_sign": {"agree": 48, "disagree": 0}, "on_each_pair's_order": {"agree": 973, "disagree": 52, "too_close_to_tell": 103}, "mean_difference": 0.192, "mean_absolute_difference_as_percent_of_the_mean_size": 2.0, "mean_absolute_difference_in_changes_between_members_as_percent_of_their_mean_size": 29.9}, "B2GP-PLYP-D3(BJ) against ωB97M-V": {"on_each_member's_sign": {"agree": 48, "disagree": 0}, "on_each_pair's_order": {"agree": 1000, "disagree": 39, "too_close_to_tell": 89}, "mean_difference": 0.0783, "mean_absolute_difference_as_percent_of_the_mean_size": 1.2, "mean_absolute_difference_in_changes_between_members_as_percent_of_their_mean_size": 23.0}, "CCSD(T) against ωB97M-V": {"on_each_member's_sign": {"agree": 48, "disagree": 0}, "on_each_pair's_order": {"agree": 1011, "disagree": 23, "too_close_to_tell": 94}, "mean_difference": 0.0465, "mean_absolute_difference_as_percent_of_the_mean_size": 0.8, "mean_absolute_difference_in_changes_between_members_as_percent_of_their_mean_size": 17.0}}}, {"quantity": "the threshold at 0 K of dissociative attachment, with the electron on what remains, in eV", "methods_and_checks": ["A threshold is the least energy that an electron has to bring for the parts at rest, with no barrier or resonance calculated, and a negative one means that the step gives out energy. Single points in PySCF, in a triple-zeta basis with diffuse functions (quadruple zeta for CCSD(T)), on ωB97X-D3(BJ) structures, with a shared spin–orbit shift and, unless the value is vertical, zero-point energy. A member may never have been made. Each ion has the lowest form that any start reached. Other isomers weren't searched for, and may lie lower. Thresholds of attachment aren't checked against measurements."], "members": [{"member": "e⁻ + BeI2 → BeI⁻ + I", "ωB97M-V": 2.53, "PBE0-D3(BJ)": 2.66, "r²SCAN-D4": 2.71, "B2GP-PLYP-D3(BJ)": 2.63, "CCSD(T)": 2.5}, {"member": "e⁻ + MgI2 → MgI⁻ + I", "ωB97M-V": 1.55, "PBE0-D3(BJ)": 1.63, "r²SCAN-D4": 1.78, "B2GP-PLYP-D3(BJ)": 1.67, "CCSD(T)": 1.58}, {"member": "e⁻ + CaI2 → CaI⁻ + I", "ωB97M-V": 2.3, "PBE0-D3(BJ)": 2.36, "r²SCAN-D4": 2.57, "B2GP-PLYP-D3(BJ)": 2.26, "CCSD(T)": 2.21}, {"member": "e⁻ + SrI2 → SrI⁻ + I", "ωB97M-V": 2.37, "PBE0-D3(BJ)": 2.4, "r²SCAN-D4": 2.59, "B2GP-PLYP-D3(BJ)": 2.34, "CCSD(T)": 2.24}, {"member": "e⁻ + BaI2 → BaI⁻ + I", "ωB97M-V": 2.69, "PBE0-D3(BJ)": 2.72, "r²SCAN-D4": 2.91, "B2GP-PLYP-D3(BJ)": 2.6, "CCSD(T)": 2.53}, {"member": "e⁻ + ScI2 → ScI⁻ + I", "ωB97M-V": 2.31, "PBE0-D3(BJ)": 2.43, "r²SCAN-D4": 2.43, "B2GP-PLYP-D3(BJ)": 2.43, "CCSD(T)": 2.16}, {"member": "e⁻ + YI2 → YI⁻ + I", "note": "The spin–orbit shift, which is only rough for a transition metal's ions, is 0.33 eV for this value. In the reference determinant of B2GP-PLYP-D3(BJ), YI⁻ is a mixture of spins (⟨S²⟩ is 0.93, against 0.75 for a pure doublet), which makes B2GP-PLYP-D3(BJ) less sure.", "ωB97M-V": 2.67, "PBE0-D3(BJ)": 2.8, "r²SCAN-D4": 2.75, "B2GP-PLYP-D3(BJ)": 3.0, "CCSD(T)": 2.61}, {"member": "e⁻ + LuI2 → LuI⁻ + I", "note": "The spin–orbit shift, which is only rough for a transition metal's ions, is 0.40 eV for this value.", "ωB97M-V": 2.6, "PBE0-D3(BJ)": 2.66, "r²SCAN-D4": 2.77, "B2GP-PLYP-D3(BJ)": 2.67, "CCSD(T)": 2.47}, {"member": "e⁻ + TiI2 → TiI⁻ + I", "ωB97M-V": 2.21, "PBE0-D3(BJ)": 2.47, "r²SCAN-D4": 2.56, "B2GP-PLYP-D3(BJ)": 2.43, "CCSD(T)": 2.26}, {"member": "e⁻ + ZrI2 → ZrI⁻ + I", "note": "In the reference determinant of B2GP-PLYP-D3(BJ), ZrI⁻ is a mixture of spins (⟨S²⟩ is 2.24, against 2.00 for a pure triplet), which makes B2GP-PLYP-D3(BJ) less sure.", "ωB97M-V": 2.54, "PBE0-D3(BJ)": 2.79, "r²SCAN-D4": 2.81, "B2GP-PLYP-D3(BJ)": 2.87, "CCSD(T)": 2.55}, {"member": "e⁻ + HfI2 → HfI⁻ + I", "note": "The spin–orbit shift, which is only rough for a transition metal's ions, is 0.39 eV for this value. In ωB97M-V, HfI2 is a mixture of spins (⟨S²⟩ is 0.25, against 0.00 for a pure singlet), and no energy is corrected for that.", "ωB97M-V": 2.92, "PBE0-D3(BJ)": 2.94, "r²SCAN-D4": 2.95, "B2GP-PLYP-D3(BJ)": 3.11, "CCSD(T)": 2.87}, {"member": "e⁻ + VI2 → VI⁻ + I", "note": "The methods disagree on the spin of VI⁻: the sextet is lower in PBE0-D3(BJ) and r²SCAN-D4, by up to 0.22 eV. The relaxed VI⁻ is taken as the quartet in every method.", "ωB97M-V": 1.89, "PBE0-D3(BJ)": 2.21, "r²SCAN-D4": 2.34, "B2GP-PLYP-D3(BJ)": 2.14, "CCSD(T)": 2.04}, {"member": "e⁻ + NbI2 → NbI⁻ + I", "note": "The quartet of NbI⁻ lies too close to its sextet to be sure of its spin.", "ωB97M-V": 2.12, "PBE0-D3(BJ)": 2.14, "r²SCAN-D4": 2.1, "B2GP-PLYP-D3(BJ)": 2.48, "CCSD(T)": 2.29}, {"member": "e⁻ + TaI2 → TaI⁻ + I", "note": "The spin–orbit shift, which is only rough for a transition metal's ions, is 0.59 eV for this value. The doublet of TaI2 lies too close to its quartet to be sure of its spin.", "ωB97M-V": 1.92, "PBE0-D3(BJ)": 2.36, "r²SCAN-D4": 2.45, "B2GP-PLYP-D3(BJ)": 2.35, "CCSD(T)": 2.1}, {"member": "e⁻ + CrI2 → CrI⁻ + I", "note": "The quintet of CrI⁻ lies too close to its septet to be sure of its spin.", "ωB97M-V": 1.05, "PBE0-D3(BJ)": 1.07, "r²SCAN-D4": 1.09, "B2GP-PLYP-D3(BJ)": 1.1, "CCSD(T)": 1.13}, {"member": "e⁻ + MoI2 → MoI⁻ + I", "ωB97M-V": 1.07, "PBE0-D3(BJ)": 1.17, "r²SCAN-D4": 1.17, "B2GP-PLYP-D3(BJ)": 1.34, "CCSD(T)": 1.05}, {"member": "e⁻ + WI2 → WI⁻ + I", "note": "The methods disagree on the spin of WI⁻: the septet is lower in PBE0-D3(BJ) and r²SCAN-D4, by up to 0.22 eV. The relaxed WI⁻ is taken as the quintet in every method. The spin–orbit shift, which is only rough for a transition metal's ions, is 0.46 eV for this value.", "ωB97M-V": 1.31, "PBE0-D3(BJ)": 1.73, "r²SCAN-D4": 1.8, "B2GP-PLYP-D3(BJ)": 1.71, "CCSD(T)": 1.37}, {"member": "e⁻ + MnI2 → MnI⁻ + I", "ωB97M-V": 1.54, "PBE0-D3(BJ)": 1.88, "r²SCAN-D4": 2.0, "B2GP-PLYP-D3(BJ)": 1.7, "CCSD(T)": 1.6}, {"member": "e⁻ + ReI2 → ReI⁻ + I", "ωB97M-V": 1.24, "PBE0-D3(BJ)": 1.73, "r²SCAN-D4": 1.8, "B2GP-PLYP-D3(BJ)": 1.57, "CCSD(T)": 1.31}, {"member": "e⁻ + FeI2 → FeI⁻ + I", "ωB97M-V": 1.51, "PBE0-D3(BJ)": 1.72, "r²SCAN-D4": 1.62, "B2GP-PLYP-D3(BJ)": 1.74, "CCSD(T)": 1.57}, {"member": "e⁻ + RuI2 → RuI⁻ + I", "ωB97M-V": 1.01, "PBE0-D3(BJ)": 1.28, "r²SCAN-D4": 1.33, "B2GP-PLYP-D3(BJ)": 1.17, "CCSD(T)": 1.07}, {"member": "e⁻ + OsI2 → OsI⁻ + I", "note": "The spin–orbit shift, which is only rough for a transition metal's ions, is 0.41 eV for this value.", "ωB97M-V": 1.12, "PBE0-D3(BJ)": 1.18, "r²SCAN-D4": 1.11, "B2GP-PLYP-D3(BJ)": 1.17, "CCSD(T)": 0.97}, {"member": "e⁻ + CoI2 → CoI⁻ + I", "note": "The methods disagree on the spin of CoI⁻: the doublet is lower in B2GP-PLYP-D3(BJ), by up to 0.13 eV. The relaxed CoI⁻ is taken as the quartet in every method.", "ωB97M-V": 1.3, "PBE0-D3(BJ)": 1.45, "r²SCAN-D4": 1.41, "B2GP-PLYP-D3(BJ)": 1.61, "CCSD(T)": 1.45}, {"member": "e⁻ + RhI2 → RhI⁻ + I", "note": "The methods disagree on the spin of RhI2: the doublet is lower in B2GP-PLYP-D3(BJ), by up to 0.07 eV. The relaxed RhI2 is taken as the quartet in every method. In the reference determinant of CCSD(T), RhI⁻ is a mixture of spins (⟨S²⟩ is 1.34, against 0.75 for a pure doublet), which makes CCSD(T) less sure.", "ωB97M-V": 0.08, "PBE0-D3(BJ)": 0.54, "r²SCAN-D4": 0.71, "B2GP-PLYP-D3(BJ)": 0.17, "CCSD(T)": 0.31}, {"member": "e⁻ + IrI2 → IrI⁻ + I", "note": "The spin–orbit shift, which is only rough for a transition metal's ions, is 0.35 eV for this value. The doublet of IrI⁻ lies too close to its quartet to be sure of its spin.", "ωB97M-V": 0.73, "PBE0-D3(BJ)": 0.95, "r²SCAN-D4": 1.0, "B2GP-PLYP-D3(BJ)": 0.87, "CCSD(T)": 0.74}, {"member": "e⁻ + NiI2 → NiI⁻ + I", "note": "The methods disagree on the spin of NiI⁻: the singlet is lower in B2GP-PLYP-D3(BJ), by up to 0.68 eV. The relaxed NiI⁻ is taken as the triplet in every method. In B2GP-PLYP-D3(BJ), NiI⁻ slid away from the electronic state that it started in.", "ωB97M-V": 0.87, "PBE0-D3(BJ)": 1.11, "r²SCAN-D4": 1.36, "B2GP-PLYP-D3(BJ)": 1.37, "CCSD(T)": 1.02}, {"member": "e⁻ + PdI2 → PdI⁻ + I", "ωB97M-V": -0.86, "PBE0-D3(BJ)": -0.52, "r²SCAN-D4": -0.34, "B2GP-PLYP-D3(BJ)": -0.47, "CCSD(T)": -0.6}, {"member": "e⁻ + PtI2 → PtI⁻ + I", "ωB97M-V": 0.08, "PBE0-D3(BJ)": 0.51, "r²SCAN-D4": 0.8, "B2GP-PLYP-D3(BJ)": 0.25, "CCSD(T)": 0.16}, {"member": "e⁻ + CuI2 → CuI⁻ + I", "note": "The double hybrid lies 0.81 eV outside the other functionals' range for this value. Either side may be wrong, as where one determinant describes a species badly.", "ωB97M-V": 0.15, "PBE0-D3(BJ)": 0.48, "r²SCAN-D4": 0.77, "B2GP-PLYP-D3(BJ)": -0.66, "CCSD(T)": 0.1}, {"member": "e⁻ + AuI2 → AuI⁻ + I", "ωB97M-V": -0.38, "PBE0-D3(BJ)": -0.01, "r²SCAN-D4": 0.11, "B2GP-PLYP-D3(BJ)": -0.1, "CCSD(T)": -0.32}, {"member": "e⁻ + ZnI2 → ZnI⁻ + I", "ωB97M-V": 0.79, "PBE0-D3(BJ)": 0.94, "r²SCAN-D4": 0.96, "B2GP-PLYP-D3(BJ)": 0.88, "CCSD(T)": 0.9}, {"member": "e⁻ + CdI2 → CdI⁻ + I", "ωB97M-V": 0.47, "PBE0-D3(BJ)": 0.53, "r²SCAN-D4": 0.5, "B2GP-PLYP-D3(BJ)": 0.42, "CCSD(T)": 0.35}, {"member": "e⁻ + BI2 → BI⁻ + I", "ωB97M-V": 1.44, "PBE0-D3(BJ)": 1.74, "r²SCAN-D4": 1.75, "B2GP-PLYP-D3(BJ)": 1.66, "CCSD(T)": 1.43}, {"member": "e⁻ + AlI2 → AlI⁻ + I", "ωB97M-V": 1.1, "PBE0-D3(BJ)": 1.25, "r²SCAN-D4": 1.35, "B2GP-PLYP-D3(BJ)": 1.28, "CCSD(T)": 1.1}, {"member": "e⁻ + GaI2 → GaI⁻ + I", "ωB97M-V": 0.44, "PBE0-D3(BJ)": 0.64, "r²SCAN-D4": 0.67, "B2GP-PLYP-D3(BJ)": 0.65, "CCSD(T)": 0.46}, {"member": "e⁻ + InI2 → InI⁻ + I", "ωB97M-V": 0.25, "PBE0-D3(BJ)": 0.39, "r²SCAN-D4": 0.41, "B2GP-PLYP-D3(BJ)": 0.37, "CCSD(T)": 0.22}, {"member": "e⁻ + CI2 → CI⁻ + I", "ωB97M-V": 0.24, "PBE0-D3(BJ)": 0.35, "r²SCAN-D4": 0.27, "B2GP-PLYP-D3(BJ)": 0.37, "CCSD(T)": 0.35}, {"member": "e⁻ + SiI2 → SiI⁻ + I", "ωB97M-V": 1.4, "PBE0-D3(BJ)": 1.31, "r²SCAN-D4": 1.22, "B2GP-PLYP-D3(BJ)": 1.4, "CCSD(T)": 1.23}, {"member": "e⁻ + GeI2 → GeI⁻ + I", "ωB97M-V": 1.1, "PBE0-D3(BJ)": 1.22, "r²SCAN-D4": 1.14, "B2GP-PLYP-D3(BJ)": 1.28, "CCSD(T)": 1.07}, {"member": "e⁻ + SnI2 → SnI⁻ + I", "ωB97M-V": 1.04, "PBE0-D3(BJ)": 1.16, "r²SCAN-D4": 1.08, "B2GP-PLYP-D3(BJ)": 1.26, "CCSD(T)": 1.03}, {"member": "e⁻ + NI2 → NI⁻ (as loosely held pieces) + I", "note": "NI⁻ has 1 stretched or broken N–I bond (3.10 Å). Without the long bond, its pieces are N (Hirshfeld charge -0.16) and I (Hirshfeld charge -0.84). So this value isn't comparable with an intact ion's.", "ωB97M-V": -0.32, "PBE0-D3(BJ)": -0.02, "r²SCAN-D4": -0.08, "B2GP-PLYP-D3(BJ)": -0.2, "CCSD(T)": -0.22}, {"member": "e⁻ + PI2 → PI⁻ + I", "ωB97M-V": 0.49, "PBE0-D3(BJ)": 0.74, "r²SCAN-D4": 0.73, "B2GP-PLYP-D3(BJ)": 0.65, "CCSD(T)": 0.48}, {"member": "e⁻ + AsI2 → AsI⁻ + I", "ωB97M-V": 0.35, "PBE0-D3(BJ)": 0.63, "r²SCAN-D4": 0.62, "B2GP-PLYP-D3(BJ)": 0.55, "CCSD(T)": 0.36}, {"member": "e⁻ + SbI2 → SbI⁻ + I", "ωB97M-V": 0.23, "PBE0-D3(BJ)": 0.49, "r²SCAN-D4": 0.49, "B2GP-PLYP-D3(BJ)": 0.46, "CCSD(T)": 0.26}, {"member": "e⁻ + BiI2 → BiI⁻ + I", "note": "The methods disagree on the spin of BiI⁻: the quartet is lower in r²SCAN-D4, by up to 0.04 eV. The relaxed BiI⁻ is taken as the doublet in every method.", "ωB97M-V": -0.22, "PBE0-D3(BJ)": 0.06, "r²SCAN-D4": 0.07, "B2GP-PLYP-D3(BJ)": 0.05, "CCSD(T)": -0.2}, {"member": "e⁻ + SI2 → SI⁻ + I", "ωB97M-V": -1.03, "PBE0-D3(BJ)": -0.82, "r²SCAN-D4": -0.86, "B2GP-PLYP-D3(BJ)": -0.92, "CCSD(T)": -1.01}, {"member": "e⁻ + SeI2 → SeI⁻ + I", "ωB97M-V": -1.04, "PBE0-D3(BJ)": -0.8, "r²SCAN-D4": -0.84, "B2GP-PLYP-D3(BJ)": -0.89, "CCSD(T)": -1.01}, {"member": "e⁻ + TeI2 → TeI⁻ + I", "ωB97M-V": -0.97, "PBE0-D3(BJ)": -0.72, "r²SCAN-D4": -0.76, "B2GP-PLYP-D3(BJ)": -0.78, "CCSD(T)": -0.92}], "agreement": {"margin": 0.05, "all methods": {"on_each_member's_sign": {"agree": 44, "disagree": 3, "too_close_to_tell": 1}, "on_each_pair's_order": {"agree": 1002, "disagree": 78, "too_close_to_tell": 48}}, "PBE0-D3(BJ) against ωB97M-V": {"on_each_member's_sign": {"agree": 45, "disagree": 1, "too_close_to_tell": 2}, "on_each_pair's_order": {"agree": 1045, "disagree": 24, "too_close_to_tell": 59}, "mean_difference": 0.203, "mean_absolute_difference_as_percent_of_the_mean_size": 16.6, "mean_absolute_difference_in_changes_between_members_as_percent_of_their_mean_size": 12.6}, "r²SCAN-D4 against ωB97M-V": {"on_each_member's_sign": {"agree": 46, "disagree": 2}, "on_each_pair's_order": {"agree": 1027, "disagree": 42, "too_close_to_tell": 59}, "mean_difference": 0.25, "mean_absolute_difference_as_percent_of_the_mean_size": 20.7, "mean_absolute_difference_in_changes_between_members_as_percent_of_their_mean_size": 17.7}, "B2GP-PLYP-D3(BJ) against ωB97M-V": {"on_each_member's_sign": {"agree": 46, "disagree": 1, "too_close_to_tell": 1}, "on_each_pair's_order": {"agree": 1048, "disagree": 27, "too_close_to_tell": 53}, "mean_difference": 0.163, "mean_absolute_difference_as_percent_of_the_mean_size": 16.5, "mean_absolute_difference_in_changes_between_members_as_percent_of_their_mean_size": 14.6}, "CCSD(T) against ωB97M-V": {"on_each_member's_sign": {"agree": 48, "disagree": 0}, "on_each_pair's_order": {"agree": 1059, "disagree": 13, "too_close_to_tell": 56}, "mean_difference": 0.0213, "mean_absolute_difference_as_percent_of_the_mean_size": 6.4, "mean_absolute_difference_in_changes_between_members_as_percent_of_their_mean_size": 9.2}}}]}